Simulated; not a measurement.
{"formula": "Hf2ZrNiPd3As4", "space_group": "Pm", "property": "orbital make-up of the electronic states", "method": {"name": "r²SCAN, with Löwdin's projections of the states", "program": "our DFT code", "known_error": "In our tests on 61 crystals, our DFT code and VASP agreed within 0.05 eV on a centre and 1 point on a share nine times in ten, but another choice of orbitals often changes a share by 10 to 60% of itself, and typically moves a centre by 0.1 eV, or by 0.3 for an early metal's d and 0.7 for a metal's p."}, "notes": ["Our DFT code projects the states on free atoms' orbitals, made orthogonal by Löwdin's method, and our own script averages over energy, so counts and shares are approximate.", "A shell's centre is the mean energy of the middle 80% of its filled states, over all its element's atoms, and its marks are the means around their 10% and 90% points. Its count includes its share of the bonds, so a formally empty shell has one too.", "Energies are from the Fermi level, and states are counted down to −12 eV, or −17 for Hf 5d, Zr 4d, As 4s and As 4p. A shell may have gaps between its marks, so its centre is a mean and needn't be a level. Weight in a distant band can pull a mark far out, and the centre too.", "Densities of states are of both spins, and are converged to about 5%, except beside narrow peaks and in dips. Those at the Fermi level are averaged over about 0.1 eV, so beside a steep edge they take in its tail.", "The rest of the states lies in shells that aren't named, such as most elements' outer s, or in no orbital, as between the atoms. Most metals' empty p shells aren't projected on, so their neighbours' counts and shares take in part of that weight.", "These states are calculated without spin–orbit coupling, which would split Hf 5d."], "values": {"filled_shells": {"Hf 5d": {"electrons_per_atom": 3.0, "centre_eV": -3.23, "lower_mark_eV": null, "upper_mark_eV": -0.8}, "Zr 4d": {"electrons_per_atom": 3.1, "centre_eV": -3.0, "lower_mark_eV": -7.9, "upper_mark_eV": -0.7}, "Ni 3d": {"electrons_per_atom": 8.9, "centre_eV": -2.02, "lower_mark_eV": -3.7, "upper_mark_eV": -0.9}, "Pd 4d": {"electrons_per_atom": 9.2, "centre_eV": -3.74, "lower_mark_eV": -5.6, "upper_mark_eV": -1.8}, "As 4s": {"electrons_per_atom": 1.5, "centre_eV": -12.13, "lower_mark_eV": -13.0, "upper_mark_eV": -7.5}, "As 4p": {"electrons_per_atom": 3.7, "centre_eV": -4.24, "lower_mark_eV": -6.5, "upper_mark_eV": -1.2}}, "states_at_the_fermi_level_per_eV_per_atom": 0.09, "mean_states_per_eV_per_atom_in_ranges_from_the_fermi_level": {"−1.5 to 0 eV": 0.56, "−0.3 to 0 eV": 0.13, "0 to 0.3 eV": 0.15, "0 to 1.5 eV": 0.44}, "shares_at_the_fermi_level_percent": {"Hf 5d": 26, "As 4p": 23, "Pd 4d": 18, "Zr 4d": 16, "Ni 3d": 11, "As 4s": 1, "the rest": 5}, "states_at_the_fermi_level_per_eV_per_atom_of_its_element": {"Hf 5d": 0.13, "Zr 4d": 0.16, "Ni 3d": 0.11, "Pd 4d": 0.058, "As 4s": 0.003, "As 4p": 0.058}}, "structure": {"cell": {"a": 6.564, "b": 3.862, "c": 7.637, "beta": 91.63}, "sites": [["Hf", "1a", 0, 0, 0], ["Hf", "1b", 0.0712, 0.5, 0.3733], ["Zr", "1a", 0.505, 0, 0.8732], ["Ni", "1b", 0.6987, 0.5, 0.1267], ["Pd", "1a", 0.3941, 0, 0.2531], ["Pd", "1a", 0.9018, 0, 0.6164], ["Pd", "1b", 0.1738, 0.5, 0.7461], ["As", "1a", 0.313, 0, 0.5639], ["As", "1a", 0.7837, 0, 0.2978], ["As", "1b", 0.2962, 0.5, 0.063], ["As", "1b", 0.7783, 0.5, 0.8164]], "relaxed_in": "r²SCAN", "starting_structure": "a calculated one from the Open Quantum Materials Database"}, "ground_state": {"method": "r²SCAN", "program": "our DFT code", "energy_above_hull_meV_per_atom": 19, "magnetic_order": "none"}, "notes_on_the_results": {"notes": ["Part of Hf 5d lies far down, among the s bands, which pull its lower mark down to −8.4 eV, so that isn't given as a value.", "Within 1.5 eV of the Fermi level the density of states, per eV and atom and averaged over about 0.1 eV, is highest (0.83) at the lower end of that range. Within 1.5 eV of the Fermi level it is lowest (0.086) at −0.05 eV."]}, "run_times": {"this_property": ["Our DFT code, r²SCAN single point with density of states (11 atoms, 270 k-points, 1,530-point k-mesh for the density of states): 3.5 min on 16 vCPUs (Intel Xeon)."]}}